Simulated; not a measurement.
{"material": "amorphous Y₀.₈Be₀.₂O₁.₄ on Si", "family": "amorphous insulators on silicon, germanium and other cubic channels", "design": {"channel": "Si", "host": "Y", "guest": "Be", "share": 0.2, "nitrogen": 0}, "what": "one cell of amorphous Y₀.₈Be₀.₂O₁.₄", "formula": "Be9Y36O63", "method": "Quenched from the melt with the learned potential PET-MAD, which also gave the vibrations, and relaxed with its cell in r²SCAN (our DFT code). The gap with vibrations is from one snapshot, so its difference from the gap at rest is noisy. A gap is at Γ. It passes over one filled level for every 20 anions, and up to as many empty ones that are spread over fewer than ten atoms. The optical permittivity is from r²SCAN in VASP.", "check_against_measurements": {"summary": "This method failed its check, against internal photoemission from one group on 12 channels and photoemission from seven groups on silicon. Between channels, a change in the insulator's conduction edge over the channel's valence edge was 0.68 eV off (root mean square), where 0.5 was allowed and predicting no change gives 0.70. A change of insulator was 0.69 eV off for electrons, against 0.64, and 0.87 for holes, against 0.92. Without silica, both were about twice as far off as predicting no change. Against internal photoemission, the conduction edges of insulators other than silica lay 0.5 eV too low on silicon, on average, and 0.5 eV too high on germanium. Barriers for holes were 0.7 eV too high on average, and Al₂O₃'s and HfO₂'s on silicon 0.9 to 2.3 eV too high. Nine of the alloy channels weren't compared, SiGe among them. The channel's gap, which the barrier for electrons subtracts, is unchecked, as are the density, the permittivity and the bonds.", "properties": {}}, "caveats": ["By our own rule, a cell is partly crystallised if its cations' strongest Bragg peak is over half a perfect crystal's. Glassy ones have 0.15 to 0.4 of it, and some lie between.", "The hybrid's gaps of these glasses can miss those of real films by about 2 eV either way. Silica's is 9.9 eV against a measured 8.9 (Afanas'ev and Stesmans, 2000)."], "quench_ps": 13.8, "partly_crystallised": false, "density_g_cm3": 4.877, "optical_permittivity_zz": 3.762, "gap_ev": {"r2scan": 4.437, "hse06": 5.396, "dielectric_dependent_pbe0": 6.273, "dielectric_dependent_pbe0_with_vibrations": 6.095}, "cations": {"Be": {"anions_around": 3.556, "median_bond_angstrom": 1.601}, "Y": {"anions_around": 6.556, "median_bond_angstrom": 2.311}}, "largest_force_left_ev_angstrom": 0.048, "structure_from_learned_potential": {"lattice_angstrom": [[11.39, 0.0, 0.0], [0.0, 11.39, 0.0], [0.0, 0.0, 11.39]], "sites_fractional": [["Y", 0.1614, 0.3557, 0.4356], ["Be", 0.6739, 0.3287, 0.3331], ["Y", 0.4072, 0.7944, 0.9992], ["O", 0.3736, 0.5939, 0.0195], ["Y", 0.869, 0.812, 0.2717], ["O", 0.571, 0.0941, 0.2351], ["Be", 0.7025, 0.0984, 0.2721], ["Y", 0.4814, 0.6088, 0.6932], ["O", 0.3197, 0.2918, 0.7654], ["O", 0.0701, 0.317, 0.7947], ["O", 0.3632, 0.7317, 0.5957], ["Y", 0.4214, 0.9219, 0.6034], ["O", 0.0706, 0.5861, 0.6978], ["O", 0.6093, 0.2339, 0.9903], ["O", 0.3066, 0.1149, 0.2426], ["O", 0.8029, 0.8632, 0.6617], ["Y", 0.5781, 0.5744, 0.3086], ["O", 0.8969, 0.817, 0.4571], ["Be", 0.2752, 0.5988, 0.914], ["Y", 0.4286, 0.3051, 0.5859], ["Be", 0.7018, 0.5327, 0.8139], ["Y", 0.441, 0.2647, 0.2623], ["O", 0.2419, 0.9393, 0.6861], ["O", 0.6644, 0.6436, 0.7472], ["Y", 0.7134, 0.4647, 0.5626], ["O", 0.9614, 0.6403, 0.9552], ["O", 0.6753, 0.7553, 0.3127], ["Y", 0.7683, 0.2747, 0.0938], ["Y", 0.2226, 0.1232, 0.7254], ["O", 0.8808, 0.1115, 0.5026], ["O", 0.5647, 0.4149, 0.6898], ["O", 0.7802, 0.9925, 0.2879], ["O", 0.2255, 0.7404, 0.9131], ["O", 0.3979, 0.4856, 0.2764], ["O", 0.4158, 0.9979, 0.9717], ["Y", 0.6933, 0.1344, 0.5334], ["O", 0.1589, 0.6931, 0.4093], ["Y", 0.1958, 0.4524, 0.7202], ["O", 0.7592, 0.0096, 0.9858], ["Y", 0.5817, 0.044, 0.0446], ["Y", 0.0761, 0.7802, 0.0315], ["O", 0.7723, 0.2948, 0.6337], ["O", 0.7651, 0.2219, 0.2915], ["O", 0.9463, 0.9005, 0.9402], ["O", 0.1668, 0.1198, 0.9273], ["Y", 0.2706, 0.0457, 0.0746], ["Y", 0.7172, 0.7716, 0.5185], ["O", 0.7438, 0.7961, 0.8857], ["O", 0.8322, 0.5068, 0.8179], ["O", 0.567, 0.5994, 0.5069], ["O", 0.6504, 0.1118, 0.7223], ["Y", 0.2599, 0.0926, 0.433], ["Y", 0.2404, 0.3027, 0.9445], ["O", 0.3198, 0.5831, 0.7831], ["O", 0.9885, 0.4187, 0.5048], ["O", 0.0422, 0.2642, 0.3007], ["O", 0.6056, 0.3702, 0.2091], ["O", 0.0312, 0.7921, 0.6598], ["O", 0.3808, 0.1146, 0.5989], ["O", 0.8243, 0.6199, 0.5835], ["Y", 0.514, 0.4591, 0.0561], ["Y", 0.9574, 0.2532, 0.6375], ["O", 0.9484, 0.0748, 0.7412], ["O", 0.5952, 0.9334, 0.5033], ["Y", 0.2408, 0.5013, 0.1451], ["Y", 0.9993, 0.6413, 0.5184], ["Y", 0.8911, 0.6972, 0.7659], ["O", 0.5571, 0.8565, 0.1211], ["O", 0.7856, 0.7811, 0.1013], ["O", 0.6416, 0.4802, 0.9211], ["O", 0.026, 0.8984, 0.2006], ["O", 0.9496, 0.1657, 0.1234], ["O", 0.5867, 0.28, 0.4435], ["Be", 0.6325, 0.753, 0.824], ["Y", 0.7833, 0.6003, 0.0244], ["Y", 0.9211, 0.4366, 0.3085], ["Y", 0.9835, 0.434, 0.9293], ["O", 0.3521, 0.928, 0.4183], ["O", 0.8496, 0.2632, 0.9135], ["O", 0.6173, 0.6227, 0.1241], ["Y", 0.3369, 0.62, 0.4343], ["O", 0.1846, 0.4905, 0.9342], ["O", 0.1377, 0.1998, 0.5671], ["O", 0.3339, 0.2707, 0.4171], ["O", 0.2611, 0.8688, 0.116], ["O", 0.3638, 0.3326, 0.0851], ["Y", 0.1918, 0.8481, 0.297], ["Be", 0.0909, 0.6207, 0.294], ["Be", 0.8121, 0.872, 0.9925], ["Y", 0.6765, 0.287, 0.8134], ["O", 0.5025, 0.7839, 0.8165], ["O", 0.9504, 0.6252, 0.3157], ["O", 0.1024, 0.3405, 0.0793], ["O", 0.8624, 0.4428, 0.1089], ["O", 0.1303, 0.4868, 0.3043], ["O", 0.1441, 0.6711, 0.1782], ["Y", 0.7742, 0.9859, 0.7916], ["Be", 0.652, 0.76, 0.1551], ["O", 0.2968, 0.4592, 0.5539], ["O", 0.0953, 0.9911, 0.4113], ["Be", 0.0411, 0.2591, 0.1638], ["Y", 0.9705, 0.1003, 0.9403], ["Y", 0.5215, 0.8931, 0.3172], ["Y", 0.9488, 0.0876, 0.3116], ["Y", 0.9792, 0.9497, 0.574], ["Y", 0.2067, 0.7507, 0.7219], ["O", 0.4321, 0.724, 0.3133], ["O", 0.7386, 0.4503, 0.3729]]}, "structure_after_r2scan": {"lattice_angstrom": [[11.279, -0.028, -0.203], [-0.028, 11.241, 0.078], [-0.203, 0.078, 11.523]], "sites_fractional": [["Y", 0.1634, 0.3543, 0.4405], ["Be", 0.6759, 0.3306, 0.3308], ["Y", 0.4049, 0.7955, 0.9989], ["O", 0.373, 0.5905, 0.0236], ["Y", 0.8719, 0.8136, 0.2707], ["O", 0.5716, 0.0976, 0.2312], ["Be", 0.7037, 0.1024, 0.2719], ["Y", 0.4772, 0.6028, 0.6867], ["O", 0.3254, 0.2908, 0.7722], ["O", 0.0702, 0.316, 0.7988], ["O", 0.3583, 0.7265, 0.5927], ["Y", 0.4307, 0.9149, 0.6132], ["O", 0.0696, 0.582, 0.6949], ["O", 0.61, 0.2433, 0.9875], ["O", 0.3107, 0.0978, 0.2556], ["O", 0.8014, 0.8625, 0.6593], ["Y", 0.5734, 0.5729, 0.3044], ["O", 0.8959, 0.819, 0.4564], ["Be", 0.2757, 0.5972, 0.916], ["Y", 0.4313, 0.3006, 0.5933], ["Be", 0.6931, 0.5312, 0.805], ["Y", 0.4406, 0.263, 0.2718], ["O", 0.2438, 0.9364, 0.6824], ["O", 0.6619, 0.6481, 0.7381], ["Y", 0.7143, 0.4633, 0.5597], ["O", 0.9568, 0.6393, 0.9491], ["O", 0.6714, 0.7582, 0.3094], ["Y", 0.7729, 0.2742, 0.0937], ["Y", 0.2314, 0.1175, 0.7347], ["O", 0.8825, 0.1132, 0.5023], ["O", 0.5715, 0.416, 0.6911], ["O", 0.7816, 0.9948, 0.2839], ["O", 0.2241, 0.7391, 0.9119], ["O", 0.3948, 0.4792, 0.2816], ["O", 0.4125, 0.0019, 0.9684], ["Y", 0.6934, 0.1323, 0.5337], ["O", 0.1569, 0.6997, 0.4073], ["Y", 0.1978, 0.4495, 0.7217], ["O", 0.7555, 0.012, 0.9806], ["Y", 0.5815, 0.0478, 0.0423], ["Y", 0.0775, 0.781, 0.0305], ["O", 0.7734, 0.2915, 0.6322], ["O", 0.7693, 0.2266, 0.2908], ["O", 0.9432, 0.9026, 0.9428], ["O", 0.1672, 0.1171, 0.9306], ["Y", 0.2764, 0.0507, 0.0799], ["Y", 0.7159, 0.7724, 0.5128], ["O", 0.7412, 0.7934, 0.8849], ["O", 0.8231, 0.4952, 0.8057], ["O", 0.5613, 0.5964, 0.5009], ["O", 0.6484, 0.1124, 0.7205], ["Y", 0.262, 0.0859, 0.446], ["Y", 0.2379, 0.303, 0.9453], ["O", 0.3236, 0.5821, 0.7884], ["O", 0.9899, 0.4179, 0.5033], ["O", 0.0461, 0.2673, 0.3012], ["O", 0.6023, 0.3709, 0.2105], ["O", 0.0291, 0.7899, 0.6616], ["O", 0.3875, 0.1102, 0.6094], ["O", 0.8247, 0.62, 0.5795], ["Y", 0.5154, 0.4498, 0.0511], ["Y", 0.9602, 0.2528, 0.6384], ["O", 0.945, 0.0758, 0.7436], ["O", 0.5968, 0.9373, 0.5002], ["Y", 0.2406, 0.4995, 0.1489], ["Y", 0.0, 0.6433, 0.5163], ["Y", 0.8883, 0.6921, 0.76], ["O", 0.5529, 0.8603, 0.1211], ["O", 0.7825, 0.7854, 0.1017], ["O", 0.6355, 0.4936, 0.9174], ["O", 0.0289, 0.9, 0.1995], ["O", 0.952, 0.166, 0.125], ["O", 0.5889, 0.2785, 0.4397], ["Be", 0.6294, 0.7563, 0.8139], ["Y", 0.776, 0.6078, 0.0199], ["Y", 0.9201, 0.4374, 0.3092], ["Y", 0.9801, 0.4362, 0.9277], ["O", 0.3551, 0.9228, 0.4279], ["O", 0.8525, 0.2646, 0.918], ["O", 0.6149, 0.623, 0.1242], ["Y", 0.3351, 0.6176, 0.4307], ["O", 0.1824, 0.4903, 0.9316], ["O", 0.1425, 0.1988, 0.5773], ["O", 0.3343, 0.2662, 0.4247], ["O", 0.2622, 0.8696, 0.1105], ["O", 0.3635, 0.3206, 0.09], ["Y", 0.1988, 0.8522, 0.295], ["Be", 0.0926, 0.6241, 0.2954], ["Be", 0.8089, 0.8739, 0.9921], ["Y", 0.6838, 0.2878, 0.8115], ["O", 0.5005, 0.7964, 0.7997], ["O", 0.9504, 0.6267, 0.3136], ["O", 0.1045, 0.3429, 0.0821], ["O", 0.8596, 0.4461, 0.1072], ["O", 0.1381, 0.4912, 0.3125], ["O", 0.1433, 0.6703, 0.1778], ["Y", 0.7737, 0.9829, 0.79], ["Be", 0.6492, 0.7625, 0.158], ["O", 0.304, 0.4585, 0.5615], ["O", 0.0946, 0.9901, 0.415], ["Be", 0.0437, 0.2609, 0.166], ["Y", 0.9708, 0.1011, 0.9429], ["Y", 0.5153, 0.8982, 0.3164], ["Y", 0.951, 0.0899, 0.3141], ["Y", 0.9801, 0.9509, 0.5757], ["Y", 0.2086, 0.7478, 0.7216], ["O", 0.42, 0.7275, 0.3063], ["O", 0.7387, 0.4538, 0.3721]]}, "run_times": ["r²SCAN and HSE06 on the channel's crystal in our DFT code (8 atoms): 26 s on 16 vCPUs (Intel Xeon).", "melt, quench and vibrations of the glass with PET-MAD, 6 runs (108 atoms): 1,020 to 1,304 s each on 4 vCPUs (Intel Xeon).", "r²SCAN relaxation of the glass in our DFT code, 6 runs (108 atoms): 261 to 373 s each on 16 vCPUs (Intel Xeon).", "levels of the glass in our DFT code, once with HSE06 and twice with dielectric-dependent PBE0, 6 runs (108 atoms): 363 to 672 s each on 16 vCPUs (AMD EPYC, Intel Xeon).", "melt and quench of the insulator on the channel with PET-MAD, 10 runs (224 atoms): 457 to 1,661 s each on 16 vCPUs (AMD EPYC, Intel Xeon).", "r²SCAN relaxation of the stack in our DFT code, 10 runs (224 atoms): 122 to 315 s each on 16 vCPUs (AMD EPYC, Intel Xeon)."]}